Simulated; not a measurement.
{"formula": "TiN", "space_group": "Fm-3m", "property": "relaxed structure and ground state", "method": {"name": "AM05", "program": "VASP 6.6.1", "in_general": "The crystal is relaxed with density functional theory in VASP, a plane-wave PAW code, using AM05, a GGA functional, with spin. DFT starts from a learned potential's guess (PET-MAD or PET-OMat) where that lies near the starting structure, and from the starting structure too where the guess goes far. A few collinear magnetic orders are tried wherever a moment survives, and the relaxation keeps the starting symmetry unless such an order lowers it. All this is at 0 K, for perfectly ordered crystals, without zero-point energy, spin–orbit coupling, a Hubbard U or long-range dispersion forces. VASP gives the energies, forces and stresses, and our own optimiser moves the atoms and the cell, with the stress corrected for the finite cutoff.", "caveats": ["H₂ and N₂ may have been run in smaller boxes in this functional, which moves their energies by about 4 and 3 meV per atom."]}, "values": {"volume_Å3_per_atom": 9.25, "density_g_per_cm3": 5.55, "formation_energy_eV_per_atom": -1.824, "band_gap_eV": 0.0, "magnetic_order": "none"}, "structure": {"cell": {"a": 4.199}, "sites": [["Ti", "4a", 0, 0, 0], ["N", "4b", 0.5, 0.5, 0.5]], "relaxed_in": "AM05", "starting_structure": "a measured one from the Crystallography Open Database", "before_relaxation": {"space_group": "Fm-3m", "cell": {"a": 4.238}, "sites": [["Ti", "4a", 0, 0, 0], ["N", "4b", 0.5, 0.5, 0.5]]}}, "measured": ["Measured at an unlisted temperature: a = 4.238 Å (Acta Chemica Scandinavica, 1954; COD 1100036). The relaxed volume is 2.7% smaller."], "notes_on_the_results": {"notes": ["Relaxed TiN: space group Fm-3m, 2 atoms in the primitive cell, 9.25 Å³ per atom, 5.55 g/cm³", "Neighbours: Ti has 6 N at 2.10 Å and 12 Ti at 2.97 Å [TiN₆ octahedron]. N has 6 Ti at 2.10 Å.", "Formation energy: −1.824 eV per atom, from ω-Ti (space group P6/mmm; AM05 puts this form 16 meV per atom lower than hcp Ti) and N₂ molecules.", "Magnetism: no moments. No lower state came from starting with parallel spins.", "Band gap (AM05): none, so it is a metal. The density of states at the Fermi level, averaged over about 0.1 eV, is 0.40 per eV per atom."]}, "run_times": {"this_calculation": ["VASP, AM05 single point, 3 runs (2 atoms, light settings): from 9 s (13×13×13 k-mesh, spin-polarised) to 19 s (6×6×6 k-mesh, spin-polarised) on 16 vCPUs, summing to 40 s.", "The learned potential PET-OMat, finite-difference Hessian to precondition DFT's relaxation, 2 runs (2 atoms): 7 s each on 4 vCPUs (Intel Xeon).", "VASP, AM05 relaxation, 2 runs (2 atoms, 3 steps): 31 s (13×13×13 k-mesh) and 40 s (18×18×18 k-mesh) on 16 vCPUs.", "VASP, AM05 single point with band energies (2 atoms, 13×13×13 k-mesh, bands at 199 k-points): 17 s on 16 vCPUs (Intel Xeon).", "Together these used 35 vCPU-minutes."]}}